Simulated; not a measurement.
{"material": "amorphous Ti₀.₈Al₀.₂O₁.₉ on 3C-SiC", "family": "amorphous insulators on silicon, germanium and other cubic channels", "design": {"channel": "3C-SiC", "host": "Ti", "guest": "Al", "share": 0.2, "nitrogen": 0}, "what": "one cell of amorphous Ti₀.₈Al₀.₂O₁.₉", "formula": "Al8Ti32O76", "method": "Quenched from the melt with the learned potential PET-MAD, which also gave the vibrations, and relaxed with its cell in r²SCAN (our DFT code). The gap with vibrations is from one snapshot, so its difference from the gap at rest is noisy. A gap is at Γ. It passes over one filled level for every 20 anions, and up to as many empty ones that are spread over fewer than ten atoms. The number of empty levels that are passed over is 1 in r²SCAN, 1 in HSE06, and in dielectric-dependent PBE0 1 at rest and 2 in the snapshot. So those four gaps may not all end on the same level. With 1 empty level passed over in each, and the same filled ones, the gaps would be 3.49, 4.73, 5.33 and 4.98 eV. Our DFT code is version 0.2.0, and VASP is version 6.6.1, in our patched build r10. PET-MAD gives forces in two ways, as the gradient of its energy and by a quicker direct prediction, which needn't agree with it. This cell was quenched with the gradient, and the glasses in the method's own check against measurements with the direct forces. The optical permittivity is from r²SCAN in VASP.", "check_against_measurements": {"summary": "This method failed its check, against internal photoemission from one group on 12 channels and photoemission from seven groups on silicon. Between channels, a change in the insulator's conduction edge over the channel's valence edge was 0.68 eV off (root mean square), where 0.5 was allowed and predicting no change gives 0.70. A change of insulator was 0.69 eV off for electrons, against 0.64, and 0.87 for holes, against 0.92. Without silica, both were about twice as far off as predicting no change. Against internal photoemission, the conduction edges of insulators other than silica lay 0.5 eV too low on silicon, on average, and 0.5 eV too high on germanium. Barriers for holes were 0.7 eV too high on average, and Al₂O₃'s and HfO₂'s on silicon 0.9 to 2.3 eV too high. Nine of the alloy channels weren't compared, SiGe among them. The channel's gap, which the barrier for electrons subtracts, is unchecked, as are the density, the permittivity and the bonds.", "properties": {}}, "caveats": ["By our own rule, a cell is partly crystallised if its cations' strongest Bragg peak is over half a perfect crystal's. Glassy ones have 0.15 to 0.4 of it, and some lie between.", "The hybrid's gaps of these glasses can miss those of real films by about 2 eV either way. Silica's is 9.9 eV against a measured 8.9 (Afanas'ev and Stesmans, 2000)."], "quench_ps": 14.4, "partly_crystallised": false, "density_g_cm3": 3.251, "optical_permittivity_zz": 4.279, "gap_ev": {"r2scan": 3.494, "hse06": 4.726, "dielectric_dependent_pbe0": 5.334, "dielectric_dependent_pbe0_with_vibrations": 5.065}, "cations": {"Al": {"anions_around": 4.5, "median_bond_angstrom": 1.777}, "Ti": {"anions_around": 5.156, "median_bond_angstrom": 1.915}}, "largest_force_left_ev_angstrom": 0.048, "structure_from_learned_potential": {"lattice_angstrom": [[11.544, 0.0, 0.0], [0.0, 11.544, 0.0], [0.0, 0.0, 11.544]], "sites_fractional": [["Al", 0.0987, 0.4272, 0.9202], ["O", 0.0365, 0.2463, 0.2553], ["O", 0.9635, 0.3794, 0.8266], ["O", 0.9768, 0.681, 0.6663], ["O", 0.5532, 0.3269, 0.7121], ["O", 0.548, 0.0948, 0.6478], ["Ti", 0.96, 0.3677, 0.195], ["Al", 0.8921, 0.6435, 0.2995], ["O", 0.9946, 0.1554, 0.7257], ["Ti", 0.0235, 0.8727, 0.3625], ["O", 0.8392, 0.0, 0.5748], ["O", 0.1468, 0.4659, 0.4345], ["Ti", 0.3591, 0.4237, 0.0583], ["Ti", 0.8892, 0.8846, 0.0731], ["O", 0.6443, 0.853, 0.4463], ["O", 0.3403, 0.058, 0.5488], ["O", 0.8264, 0.5089, 0.9221], ["Ti", 0.1119, 0.1236, 0.3293], ["O", 0.9148, 0.269, 0.5292], ["O", 0.7456, 0.7039, 0.5865], ["Ti", 0.3482, 0.6284, 0.2465], ["Al", 0.7, 0.039, 0.6478], ["O", 0.2499, 0.9623, 0.0959], ["O", 0.8321, 0.3532, 0.3335], ["Al", 0.4839, 0.3733, 0.3189], ["Ti", 0.0895, 0.8065, 0.6707], ["O", 0.4026, 0.324, 0.2018], ["O", 0.9666, 0.03, 0.3663], ["O", 0.2261, 0.8479, 0.5869], ["O", 0.7181, 0.1727, 0.5561], ["O", 0.2487, 0.1371, 0.2633], ["O", 0.4982, 0.7231, 0.7125], ["O", 0.9792, 0.5169, 0.2457], ["O", 0.3308, 0.594, 0.601], ["Ti", 0.0085, 0.0556, 0.8453], ["Ti", 0.6622, 0.7509, 0.7208], ["O", 0.4539, 0.076, 0.1488], ["O", 0.7508, 0.6278, 0.2483], ["O", 0.7016, 0.2774, 0.9197], ["Ti", 0.1274, 0.5684, 0.3177], ["Ti", 0.9871, 0.3055, 0.6764], ["O", 0.901, 0.4586, 0.6441], ["Ti", 0.5448, 0.2866, 0.8594], ["O", 0.6471, 0.5908, 0.0462], ["O", 0.2762, 0.1572, 0.7224], ["O", 0.0262, 0.8828, 0.1664], ["Ti", 0.8539, 0.3516, 0.9572], ["Al", 0.1646, 0.8362, 0.1148], ["O", 0.468, 0.8654, 0.0351], ["O", 0.0641, 0.5658, 0.8529], ["Al", 0.7196, 0.3225, 0.234], ["Ti", 0.4725, 0.8024, 0.8911], ["Ti", 0.8568, 0.1096, 0.4753], ["Ti", 0.3008, 0.9323, 0.4683], ["O", 0.436, 0.5412, 0.1337], ["Ti", 0.8412, 0.4147, 0.4885], ["O", 0.4174, 0.8141, 0.5101], ["O", 0.3328, 0.3417, 0.534], ["Ti", 0.2089, 0.6537, 0.9025], ["Ti", 0.8847, 0.7134, 0.5326], ["Ti", 0.7693, 0.1151, 0.9215], ["O", 0.7454, 0.0596, 0.3703], ["Ti", 0.4145, 0.0601, 0.7157], ["O", 0.224, 0.529, 0.2019], ["O", 0.2348, 0.4979, 0.9749], ["O", 0.6121, 0.428, 0.2508], ["O", 0.1305, 0.3322, 0.6352], ["O", 0.6477, 0.0472, 0.9999], ["O", 0.7842, 0.9521, 0.1688], ["O", 0.7948, 0.6655, 0.797], ["O", 0.0127, 0.3873, 0.0431], ["O", 0.815, 0.3499, 0.1176], ["O", 0.4096, 0.4946, 0.371], ["O", 0.1425, 0.0846, 0.9144], ["O", 0.0395, 0.7104, 0.3092], ["O", 0.3891, 0.9231, 0.3272], ["Ti", 0.3529, 0.7382, 0.648], ["O", 0.29, 0.7654, 0.1803], ["O", 0.258, 0.6472, 0.382], ["Ti", 0.3832, 0.9215, 0.1548], ["Ti", 0.2381, 0.2276, 0.5806], ["O", 0.1376, 0.752, 0.9931], ["O", 0.8571, 0.7983, 0.3659], ["O", 0.2092, 0.7226, 0.7513], ["O", 0.5908, 0.9132, 0.2483], ["O", 0.1661, 0.9414, 0.3704], ["O", 0.012, 0.8324, 0.519], ["O", 0.1793, 0.3163, 0.8548], ["O", 0.5076, 0.6921, 0.2819], ["O", 0.9081, 0.1956, 0.9421], ["O", 0.842, 0.746, 0.0319], ["O", 0.6965, 0.4028, 0.5291], ["O", 0.6684, 0.8973, 0.6985], ["O", 0.3647, 0.6922, 0.9114], ["Ti", 0.2557, 0.1939, 0.889], ["Ti", 0.6142, 0.5851, 0.1913], ["O", 0.0438, 0.9186, 0.7636], ["O", 0.4398, 0.1628, 0.8554], ["O", 0.7545, 0.0986, 0.7762], ["O", 0.4656, 0.3909, 0.9478], ["Ti", 0.2973, 0.4925, 0.4839], ["O", 0.6593, 0.1902, 0.1976], ["Ti", 0.7381, 0.9127, 0.3298], ["Ti", 0.5126, 0.8242, 0.3737], ["Ti", 0.5999, 0.2735, 0.5619], ["Al", 0.7469, 0.6551, 0.9482], ["O", 0.5303, 0.2751, 0.4241], ["O", 0.4081, 0.9189, 0.7847], ["O", 0.1386, 0.167, 0.4736], ["O", 0.8884, 0.5778, 0.4447], ["Al", 0.3483, 0.1875, 0.1642], ["O", 0.2961, 0.2515, 0.036], ["O", 0.8903, 0.9814, 0.9443], ["Ti", 0.9168, 0.5522, 0.779], ["Ti", 0.6195, 0.051, 0.1508], ["O", 0.6267, 0.7542, 0.8891]]}, "structure_after_r2scan": {"lattice_angstrom": [[11.603, 0.2, -0.067], [0.2, 11.131, 0.005], [-0.067, 0.005, 11.723]], "sites_fractional": [["Al", 0.0938, 0.4304, 0.9223], ["O", 0.0351, 0.2387, 0.2493], ["O", 0.9646, 0.3813, 0.8269], ["O", 0.9736, 0.6824, 0.6635], ["O", 0.5517, 0.3423, 0.7128], ["O", 0.5508, 0.1074, 0.6486], ["Ti", 0.9567, 0.3635, 0.1904], ["Al", 0.8907, 0.6434, 0.3029], ["O", 0.9964, 0.155, 0.7233], ["Ti", 0.0271, 0.8709, 0.3642], ["O", 0.8315, 0.9848, 0.5651], ["O", 0.1547, 0.4505, 0.4252], ["Ti", 0.357, 0.4266, 0.0618], ["Ti", 0.8906, 0.8841, 0.0786], ["O", 0.6454, 0.8712, 0.4497], ["O", 0.3458, 0.059, 0.5532], ["O", 0.8182, 0.5088, 0.9156], ["Ti", 0.1178, 0.1213, 0.3336], ["O", 0.9174, 0.2699, 0.5289], ["O", 0.7425, 0.7008, 0.5894], ["Ti", 0.3491, 0.6268, 0.2515], ["Al", 0.7006, 0.0372, 0.6452], ["O", 0.2513, 0.9727, 0.1001], ["O", 0.8305, 0.3495, 0.3315], ["Al", 0.4899, 0.3665, 0.3157], ["Ti", 0.09, 0.8035, 0.6677], ["O", 0.4065, 0.3219, 0.1997], ["O", 0.9681, 0.0324, 0.3726], ["O", 0.2277, 0.8497, 0.5871], ["O", 0.724, 0.1782, 0.5666], ["O", 0.253, 0.1446, 0.2718], ["O", 0.4959, 0.7145, 0.7146], ["O", 0.9787, 0.5131, 0.2475], ["O", 0.3316, 0.5877, 0.597], ["Ti", 0.0071, 0.057, 0.8463], ["Ti", 0.6581, 0.7469, 0.7217], ["O", 0.4526, 0.0727, 0.146], ["O", 0.7494, 0.6284, 0.2535], ["O", 0.7002, 0.2746, 0.9143], ["Ti", 0.1301, 0.5599, 0.3132], ["Ti", 0.9881, 0.3101, 0.6749], ["O", 0.8929, 0.4614, 0.6452], ["Ti", 0.5431, 0.2959, 0.8567], ["O", 0.6493, 0.5944, 0.0507], ["O", 0.2756, 0.1535, 0.7257], ["O", 0.0279, 0.8876, 0.1695], ["Ti", 0.8527, 0.3496, 0.9551], ["Al", 0.1646, 0.8459, 0.1135], ["O", 0.4689, 0.8579, 0.0414], ["O", 0.0579, 0.5747, 0.8559], ["Al", 0.7226, 0.3134, 0.2309], ["Ti", 0.4691, 0.8002, 0.8954], ["Ti", 0.8572, 0.1098, 0.4787], ["Ti", 0.3038, 0.9319, 0.4713], ["O", 0.4367, 0.545, 0.1359], ["Ti", 0.8355, 0.4159, 0.4846], ["O", 0.4205, 0.81, 0.5099], ["O", 0.3402, 0.3336, 0.5378], ["Ti", 0.2069, 0.6578, 0.9027], ["Ti", 0.879, 0.7206, 0.5335], ["Ti", 0.7678, 0.1061, 0.9166], ["O", 0.7484, 0.0803, 0.368], ["Ti", 0.4194, 0.0639, 0.7166], ["O", 0.2299, 0.5215, 0.2008], ["O", 0.2281, 0.5018, 0.9783], ["O", 0.6137, 0.4238, 0.2497], ["O", 0.1309, 0.3381, 0.6357], ["O", 0.6468, 0.0351, 0.9875], ["O", 0.7825, 0.9564, 0.1704], ["O", 0.7985, 0.6802, 0.8018], ["O", 0.0076, 0.3872, 0.0404], ["O", 0.8137, 0.3429, 0.1143], ["O", 0.412, 0.4903, 0.3704], ["O", 0.1427, 0.083, 0.9119], ["O", 0.0366, 0.7071, 0.309], ["O", 0.3917, 0.9274, 0.3301], ["Ti", 0.353, 0.7338, 0.6478], ["O", 0.2859, 0.7674, 0.1829], ["O", 0.2526, 0.6455, 0.3807], ["Ti", 0.3829, 0.9172, 0.1583], ["Ti", 0.2387, 0.2259, 0.5835], ["O", 0.1393, 0.7676, 0.9886], ["O", 0.8561, 0.8027, 0.3676], ["O", 0.2108, 0.7172, 0.7484], ["O", 0.595, 0.9132, 0.2498], ["O", 0.1694, 0.9398, 0.3694], ["O", 0.0176, 0.8285, 0.5161], ["O", 0.1811, 0.3208, 0.8536], ["O", 0.5051, 0.6938, 0.2852], ["O", 0.9082, 0.1901, 0.934], ["O", 0.8424, 0.7422, 0.038], ["O", 0.6923, 0.4087, 0.5249], ["O", 0.654, 0.8974, 0.6959], ["O", 0.3629, 0.6889, 0.9121], ["Ti", 0.2568, 0.1925, 0.8901], ["Ti", 0.6155, 0.5867, 0.1927], ["O", 0.0399, 0.9152, 0.7611], ["O", 0.4419, 0.1691, 0.8529], ["O", 0.7665, 0.0823, 0.7736], ["O", 0.4611, 0.3977, 0.9493], ["Ti", 0.3002, 0.4859, 0.4798], ["O", 0.6566, 0.1849, 0.1831], ["Ti", 0.7384, 0.9253, 0.3329], ["Ti", 0.5174, 0.8288, 0.3772], ["Ti", 0.597, 0.277, 0.5651], ["Al", 0.7459, 0.6579, 0.9506], ["O", 0.5366, 0.2688, 0.4243], ["O", 0.4088, 0.9213, 0.7902], ["O", 0.1404, 0.1654, 0.4767], ["O", 0.8883, 0.5798, 0.4467], ["Al", 0.3443, 0.1862, 0.1647], ["O", 0.2928, 0.2528, 0.0371], ["O", 0.8951, 0.9753, 0.9489], ["Ti", 0.9145, 0.5575, 0.7778], ["Ti", 0.6171, 0.0427, 0.1372], ["O", 0.6225, 0.751, 0.8891]]}, "run_times": ["r²SCAN and HSE06 on the channel's crystal in our DFT code (8 atoms): 9 s on 16 vCPUs (AMD EPYC).", "melt and quench of the insulator on the channel with PET-MAD, 10 runs (237 atoms): 844 to 1,895 s each on 16 vCPUs (AMD EPYC, Intel Xeon).", "r²SCAN relaxation of the stack in our DFT code, 10 runs (237 atoms): 111 to 315 s each on 16 vCPUs (AMD EPYC, Intel Xeon).", "melt, quench and vibrations of the glass with PET-MAD, on its energy's gradient, 6 runs (116 atoms): 3,878 to 4,154 s each on 4 vCPUs (AMD EPYC).", "r²SCAN relaxation of the glass in our DFT code, 6 runs (116 atoms): 166 to 371 s each on 16 vCPUs (AMD EPYC).", "levels of the glass in our DFT code, once with HSE06 and twice with dielectric-dependent PBE0, 6 runs (116 atoms): 384 to 989 s each on 16 vCPUs (AMD EPYC, Intel Xeon)."]}